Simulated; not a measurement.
{"formula": "Ca4Mg", "space_group": "I4/m", "property": "orbital make-up of the electronic states", "method": {"name": "r²SCAN, with Löwdin's projections of the states", "program": "our DFT code", "known_error": "In our tests on 61 crystals, our DFT code and VASP agreed within 0.05 eV on a centre and 1 point on a share nine times in ten, but another choice of orbitals often changes a share by 10 to 60% of itself, and typically moves a centre by 0.1 eV, or by 0.3 for an early metal's d and 0.7 for a metal's p."}, "notes": ["Our DFT code projects the states on free atoms' orbitals, made orthogonal by Löwdin's method, and our own script averages over energy, so counts and shares are approximate.", "Densities of states are of both spins, and are converged to about 5%, except beside narrow peaks and in dips. Those at the Fermi level are averaged over about 0.1 eV, so beside a steep edge they take in its tail.", "The rest of the states lies in shells that aren't named, such as most elements' outer s, or in no orbital, as between the atoms. Most metals' empty p shells aren't projected on, so their neighbours' counts and shares take in part of that weight.", "The empty d shell of Ca is projected on for the shares, and not for the counts.", "The d shell of Ca is wide enough to take in part of the neighbours' states, so its weight at the Fermi level can be too high."], "caution": "The crystal's structure or ground state is in some doubt; see the notes after the results.", "values": {"states_at_the_fermi_level_per_eV_per_atom": 1.02, "mean_states_per_eV_per_atom_in_ranges_from_the_fermi_level": {"−1.5 to 0 eV": 0.7, "−0.3 to 0 eV": 0.93, "0 to 0.3 eV": 1.18, "0 to 1.5 eV": 1.17}, "shares_at_the_fermi_level_percent": {"Ca 3d": 65, "the rest": 35}, "states_at_the_fermi_level_per_eV_per_atom_of_its_element": {"Ca 3d": 0.83}}, "structure": {"cell": {"a": 9.771, "c": 4.052}, "sites": [["Ca", "8h", 0.226, 0.42, 0], ["Mg", "2a", 0, 0, 0]], "relaxed_in": "r²SCAN", "starting_structure": "a calculated one from the Alexandria database"}, "ground_state": {"method": "r²SCAN", "program": "our DFT code", "energy_above_hull_meV_per_atom": 25, "magnetic_order": "none"}, "notes_on_the_results": {"notes": ["This analysis names no shell of its elements.", "Within 1.5 eV of the Fermi level the density of states, per eV and atom and averaged over about 0.1 eV, is highest (1.55) at +0.65 eV. Within 1.5 eV of the Fermi level it is lowest (0.47) at −1.45 eV.", "The remaining notes are on the crystal's structure and ground state.", "The crystal's relaxation moved far from the starting structure."]}, "run_times": {"this_property": ["Our DFT code, r²SCAN single point with density of states (5 atoms, 10×10×10 k-mesh, 18×18×18 k-mesh for the density of states): 30 s on 16 vCPUs (Intel Xeon)."]}}